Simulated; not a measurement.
{"formula": "C34H18O2", "space_group": "C2", "property": "electric field gradients and quadrupole couplings", "method": {"name": "r²SCAN+rVV10", "program": "dft", "known_error": "In our tests on 74 crystals, 83 quadrupole couplings of various elements lay typically 10% from the measured ones, and within 25% four times in five, though small ones can be far off."}, "notes": ["The gradients are for atoms at rest. Vzz is the tensor's principal value of largest size. A coupling is the size of eQVzz/h, for the isotope's tabulated quadrupole moment Q (Stone, IAEA, INDC(NDS)-0833, 2021). A site's number counts its element's sites in the structure's order.", "Our tests had no ²H. Where water or a CH₃, NH₃ or NH₄ group turns, a measured coupling is an average, and can be far smaller."], "caution": "The crystal's structure or ground state is in some doubt; see the notes after the results.", "structure": {"cell": {"a": 13.468, "b": 6.372, "c": 12.624, "beta": 102.21}, "sites": [["C", "4c", 0.0208, 0, 0.1346], ["C", "4c", 0.0533, 0.3143, 0.031], ["C", "4c", 0.0534, 0.838, 0.2058], ["C", "4c", 0.0885, 0.1499, 0.1067], ["C", "4c", 0.1119, 0.0588, 0.6084], ["C", "4c", 0.1201, 0.4694, 0.0156], ["C", "4c", 0.1465, 0.8776, 0.5649], ["C", "4c", 0.1574, 0.8187, 0.2486], ["C", "4c", 0.1695, 0.3944, 0.7219], ["C", "4c", 0.1774, 0.4729, 0.3602], ["C", "4c", 0.1836, 0.1943, 0.6656], ["C", "4c", 0.1943, 0.1388, 0.1572], ["C", "4c", 0.2121, 0.6517, 0.3177], ["C", "4c", 0.2225, 0.465, 0.0711], ["C", "4c", 0.2266, 0.9646, 0.225], ["C", "4c", 0.2402, 0.8015, 0.8613], ["C", "4c", 0.2499, 0.3363, 0.4196], ["H", "4c", 0.0004, 0.7252, 0.2264], ["H", "4c", 0.0593, 0.015, 0.9015], ["H", "4c", 0.0315, 0.092, 0.5987], ["H", "4c", 0.0935, 0.5952, 0.9589], ["H", "4c", 0.0928, 0.7665, 0.5195], ["H", "4c", 0.0969, 0.4368, 0.3464], ["H", "4c", 0.1616, 0.7966, 0.8189], ["H", "4c", 0.2249, 0.1937, 0.4527], ["H", "4c", 0.2282, 0.0934, 0.941], ["O", "4c", 0.0882, 0.477, 0.7242]], "relaxed_in": "r²SCAN+rVV10", "starting_structure": "a measured one from the Crystallography Open Database"}, "values": {"sites": {"C1": {"Vzz_1e21_V_per_m2": 3.41, "asymmetry": 0.2}, "C2": {"Vzz_1e21_V_per_m2": 2.47, "asymmetry": 0.51}, "C3": {"Vzz_1e21_V_per_m2": 3.08, "asymmetry": 0.17}, "C4": {"Vzz_1e21_V_per_m2": 2.5, "asymmetry": 0.09}, "C5": {"Vzz_1e21_V_per_m2": 3.31, "asymmetry": 0.06}, "C6": {"Vzz_1e21_V_per_m2": 2.86, "asymmetry": 0.05}, "C7": {"Vzz_1e21_V_per_m2": 2.77, "asymmetry": 0.11}, "C8": {"Vzz_1e21_V_per_m2": 3.34, "asymmetry": 0.35}, "C9": {"Vzz_1e21_V_per_m2": 4.5, "asymmetry": 0.09}, "C10": {"Vzz_1e21_V_per_m2": 2.94, "asymmetry": 0.05}, "C11": {"Vzz_1e21_V_per_m2": 2.37, "asymmetry": 0.42}, "C12": {"Vzz_1e21_V_per_m2": 2.87, "asymmetry": 0.19}, "C13": {"Vzz_1e21_V_per_m2": 2.98, "asymmetry": 0.42}, "C14": {"Vzz_1e21_V_per_m2": 3.18, "asymmetry": 0.19}, "C15": {"Vzz_1e21_V_per_m2": 2.01, "asymmetry": 0.53}, "C16": {"Vzz_1e21_V_per_m2": 2.77, "asymmetry": 0.24}, "C17": {"Vzz_1e21_V_per_m2": 3.45, "asymmetry": 0.03}, "H1": {"Vzz_1e21_V_per_m2": 2.71, "asymmetry": 0.08, "isotope": "2H", "quadrupole_coupling_size_MHz": 0.187, "highest_NQR_line_MHz": 0.144}, "H2": {"Vzz_1e21_V_per_m2": 2.88, "asymmetry": 0.06, "isotope": "2H", "quadrupole_coupling_size_MHz": 0.199, "highest_NQR_line_MHz": 0.152}, "H3": {"Vzz_1e21_V_per_m2": 2.86, "asymmetry": 0.04, "isotope": "2H", "quadrupole_coupling_size_MHz": 0.198, "highest_NQR_line_MHz": 0.15}, "H4": {"Vzz_1e21_V_per_m2": 2.89, "asymmetry": 0.07, "isotope": "2H", "quadrupole_coupling_size_MHz": 0.199, "highest_NQR_line_MHz": 0.153}, "H5": {"Vzz_1e21_V_per_m2": 2.89, "asymmetry": 0.07, "isotope": "2H", "quadrupole_coupling_size_MHz": 0.2, "highest_NQR_line_MHz": 0.153}, "H6": {"Vzz_1e21_V_per_m2": 2.76, "asymmetry": 0.06, "isotope": "2H", "quadrupole_coupling_size_MHz": 0.191, "highest_NQR_line_MHz": 0.146}, "H7": {"Vzz_1e21_V_per_m2": 2.9, "asymmetry": 0.06, "isotope": "2H", "quadrupole_coupling_size_MHz": 0.201, "highest_NQR_line_MHz": 0.153}, "H8": {"Vzz_1e21_V_per_m2": 2.85, "asymmetry": 0.05, "isotope": "2H", "quadrupole_coupling_size_MHz": 0.197, "highest_NQR_line_MHz": 0.15}, "H9": {"Vzz_1e21_V_per_m2": 2.86, "asymmetry": 0.06, "isotope": "2H", "quadrupole_coupling_size_MHz": 0.197, "highest_NQR_line_MHz": 0.151}, "O": {"Vzz_1e21_V_per_m2": -17.5, "asymmetry": 0.26, "Vzz_axis": "at 90° to its shortest bond (to C)", "isotope": "17O", "quadrupole_coupling_size_MHz": 10.8, "highest_NQR_line_MHz": 3.21}}}, "ground_state": {"method": "r²SCAN+rVV10", "program": "dft", "energy_above_hull_meV_per_atom": 194, "magnetic_order": "none"}, "notes_on_the_results": {"notes": ["By Löwdin's projections, O's p orbital along the axis of Vzz holds 1.85 electrons, and the two across it 1.44 each on average. These counts move charge from anions to cations, so they compare only between sites with like neighbours, and to about 0.03 electron. In our tests such counts followed large changes of a gradient, but not always those of about 10%.", "The remaining notes are on the crystal's structure and ground state.", "Its volume ends 6% smaller than in the measured structure from which it began. The calculation leaves out thermal and zero-point expansion.", "In our tests on crystals of molecules, so narrow a gap in r²SCAN+rVV10 was typically 25 to 40% narrower than HSE06's, which may itself be too narrow."]}, "run_times": {"this_property": ["r²SCAN+rVV10 single point with electric field gradients (54 atoms, 72 k-points): 26 s on 16 vCPUs (AMD EPYC).", "r²SCAN+rVV10 single point (54 atoms, 72 k-points): 33 s on 16 vCPUs (AMD EPYC).", "Together these used 16 vCPU-minutes."]}}